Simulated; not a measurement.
{"formula": "NH4LiSO4", "space_group": "Pna2_1", "property": "Bader charges", "method": {"name": "r²SCAN, with Bader's analysis of the density", "program": "our DFT code", "known_error": "In our tests on over 100 crystals, our DFT code's and VASP's mean charges of an element differed by 0.01 e in the median, and by about 0.3 e at most, in perchlorates, where our DFT code's match a calculation with all the electrons."}, "notes": ["A Bader charge is not an oxidation state: in a salt it's usually smaller, and in an alloy it also counts how the atoms share the space.", "Our own script averages the atoms' charges, and gives any maximum of the density on a bond between two like atoms of a non-metal or metalloid to those atoms.", "The remaining notes are on the crystal's structure and ground state.", "The gap in r²SCAN is typically 20 to 30% too narrow, by our tests."], "values": {"mean_charges_e": {"Li": 0.91, "N": -1.17, "H": 0.51, "S": 4.1, "O": -1.46}, "mean_basin_volumes_Å3": {"Li": 3.0, "N": 15.7, "H": 2.6, "S": 3.5, "O": 17.0}}, "structure": {"cell": {"a": 8.744, "b": 9.087, "c": 5.27}, "sites": [["Li", "4a", 0.1827, 0.0876, 0], ["N", "4a", 0.0037, 0.279, 0.4853], ["H", "4a", 0.0089, 0.8229, 0.9063], ["H", "4a", 0.0305, 0.2682, 0.6732], ["H", "4a", 0.093, 0.333, 0.3957], ["H", "4a", 0.0961, 0.6615, 0.9604], ["S", "4a", 0.203, 0.919, 0.4974], ["O", "4a", 0.035, 0.9091, 0.4973], ["O", "4a", 0.2303, 0.2825, 0.8949], ["O", "4a", 0.2422, 0.4426, 0.2619], ["O", "4a", 0.2479, 0.5461, 0.8393]], "relaxed_in": "r²SCAN", "starting_structure": "a calculated one from the Materials Project"}, "ground_state": {"method": "r²SCAN", "program": "our DFT code", "energy_above_hull_meV_per_atom": 0, "magnetic_order": "none"}, "notes_on_the_results": {"notes": ["The basins leave out 4% of the cell, where the density is under 0.001 electrons per bohr³."]}, "run_times": {"this_property": ["Our DFT code, r²SCAN single point with Bader charges (44 atoms, 90 k-points): 20 s on 16 vCPUs (AMD EPYC)."]}}